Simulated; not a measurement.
{"material": "amorphous SiO₂/largely crystalline HfO₂ with an oxide layer of 75% Pm and 25% W", "family": "dipole layers between amorphous silica and largely crystalline hafnia", "design": {"dopant": "W", "codopant": "Pm", "share": 75}, "added_cations_1e14_per_cm2": {"Pm": 5.44, "W": 1.81}, "method": "Learned potentials made this structure. NEP89 quenched the two films, and PET-MAD relaxed them, and then, with every mass set to 25 u, melted the middle of the stack at 5000 K, held it at 3200 K for 4.5 ps, cooled it to 1400 K in 9 ps and then to 100 K, and relaxed it. r²SCAN in our DFT code at 500 eV (PAW, Γ point, dipole correction) then relaxed it for up to 12 steps, towards 0.12 eV/Å. Atoms tagged 0 stayed where the potentials put them, and those tagged 2 moved as one body. The undoped stacks' and crystalline oxides' values were calculated beforehand in our DFT code, with the same PAW files. A threshold shift is the vacuum step of a blank, which is the same stack with a layer of HfO₂, less this stack's. The learned potential is poor for open 4f shells, so it melted La in place of Pm, and only the DFT relaxation tells the two apart. There Pm is trivalent, with its 4f electrons held in the core, so their levels are left out of the gap.", "check_against_measurements": "This method missed its check: for six elements, differences between mean shifts were 0.32 V off, where 0.25 was allowed and predicting no change gives 0.44. That supports a large change's direction, and not its size. The other quantities are unchecked. No measured shift was compared for Pm. No measured shift was compared for W.", "limits": "There is no silicon channel, gate metal or fixed charge, and the layer was put at the interface by hand. The potentials have no explicit long-range electrostatics. PET-MAD's energies favour large dipoles more than r²SCAN's do, so it probably exaggerates differences between layers. The slab's free faces can set its gap. The melt's height is fixed by an assumed volume for each oxide, which the added thickness mostly repeats.", "note": "This is one small glass. Its step scatters from glass to glass by 0.6 to 1.2 V, depending on the layer, so only the mean of many is a prediction. A state's shares are as our DFT code divides it among the atoms, and another division would give other shares.", "caution": "Some of these results are doubtful; see the notes after them.", "zero_of_the_shifts": "The blank only adds HfO₂ to HfO₂, which should shift nothing, yet its vacuum step lies 0.26 ± 0.05 V from that of the stack with no layer, for an unknown cause. So the zero of these shifts is unsure by about that much, and those from the blank were mostly more negative than the measured ones.", "threshold_shift_of_all_cells_V": {"mean": -0.418, "standard_error": 0.075, "cells": 128, "mean_from_the_stack_with_no_layer": -0.153}, "r2SCAN": {"vacuum_step_hafnia_less_silica_eV": -1.174, "slab_gap_eV": 3.145, "highest_filled_state_shares": {"Si": 0.0, "O": 0.94, "Hf": 0.04, "Pm": 0.01, "W": 0.0}, "lowest_empty_state_shares": {"Si": 0.02, "O": 0.39, "Hf": 0.01, "Pm": 0.0, "W": 0.57}, "threshold_shift_V": 0.212, "largest_force_left_eV_per_angstrom": 0.105, "dopants": {"Pm": {"effective_coordination_number": 5.14, "oxygen_bond_angstrom": 2.352, "share_of_its_oxygens_on_Si": 0.25, "share_of_its_oxygens_on_Hf": 0.58}, "W": {"effective_coordination_number": 4.66, "oxygen_bond_angstrom": 1.841, "share_of_its_oxygens_on_Si": 0.4, "share_of_its_oxygens_on_Hf": 0.2}}, "Si_O_Si_bridges": 43, "oxygens_on_one_Si": 10, "O_O_bonds": 0}, "structure_from_the_learned_potentials": {"cell_angstrom": [10.5, 10.5, 30.0], "elements": "Si O Si O O Si Si O Si O O O O Si O Si O O O O Si O Si O O Si Si Si O O O O Si O O Si O O O Si O O O Si O Si O O O O O O O Si Si O O O O O O O Si Si Si O Si O O Si O O Hf Hf Hf Hf Hf O O O Hf Hf O Hf Hf O O O O O O Hf O O O O O O Hf Hf O Hf O O O O O O Hf O O O Hf O Hf O Hf Hf O O O O O Hf O Hf O O O O O Hf Hf O Hf Hf O O O O O O O O O O Pm W O O O O O Pm O O O W O O Pm Pm O Pm Pm O O", "tags": "11110010100100000000010111100001010100101010001010110011000111111111001122212222211122112112121211111212111212122212112122121212122112212111212211111111111111111111111", "positions_angstrom": [[6.944, 4.762, 9.166], [3.636, 4.071, 11.707], [0.939, 0.95, 11.976], [1.68, 10.409, 13.0], [0.617, 8.298, 5.868], [5.634, 7.336, 8.548], [7.116, 5.177, 14.252], [6.863, 6.361, 8.998], [0.98, 7.528, 11.382], [8.092, 10.269, 7.944], [0.619, 5.64, 6.004], [4.863, 7.817, 9.89], [3.835, 1.949, 5.378], [0.667, 4.243, 6.834], [4.625, 6.351, 7.722], [8.202, 0.136, 6.35], [4.425, 3.103, 7.619], [7.179, 9.641, 5.538], [0.771, 4.534, 8.432], [8.822, 2.155, 8.578], [4.677, 1.736, 8.458], [5.531, 4.304, 9.818], [8.435, 2.931, 7.212], [2.814, 9.371, 9.483], [7.075, 4.958, 12.636], [2.616, 3.551, 12.847], [3.98, 3.942, 10.113], [1.352, 7.004, 6.464], [7.817, 1.752, 6.227], [5.42, 7.312, 5.376], [9.778, 3.491, 6.512], [0.406, 8.651, 10.338], [3.579, 0.453, 6.021], [7.582, 2.433, 12.093], [2.006, 3.444, 6.401], [3.708, 8.684, 10.663], [9.753, 10.49, 5.869], [1.272, 7.04, 8.097], [2.618, 7.802, 11.54], [5.799, 8.831, 5.942], [4.439, 9.772, 11.586], [2.869, 7.014, 5.915], [1.783, 2.306, 12.247], [7.788, 0.97, 8.993], [6.238, 1.427, 8.782], [0.658, 9.84, 6.366], [8.07, 4.366, 10.269], [2.009, 0.063, 5.811], [0.904, 6.106, 10.569], [0.725, 9.852, 7.975], [8.05, 0.456, 10.491], [10.461, 5.856, 15.079], [3.978, 0.544, 7.599], [3.627, 3.347, 6.223], [4.699, 3.347, 15.302], [1.082, 0.608, 10.401], [5.976, 8.555, 7.536], [4.214, 4.76, 5.624], [7.401, 4.099, 7.734], [3.59, 3.095, 14.082], [9.576, 4.13, 12.445], [3.923, 2.291, 9.833], [8.066, 3.968, 11.823], [1.544, 5.741, 9.147], [8.267, 0.921, 12.039], [3.01, 5.038, 9.397], [1.239, 9.749, 9.499], [5.41, 1.914, 15.348], [4.566, 9.791, 5.46], [4.319, 6.324, 6.12], [9.862, 1.06, 12.352], [1.507, 4.573, 13.416], [6.863, 4.4, 23.092], [9.45, 2.647, 24.191], [4.2, 9.649, 24.183], [3.0, 4.061, 18.384], [9.452, 9.646, 24.188], [8.303, 0.9, 24.616], [5.454, 6.148, 22.607], [2.732, 6.149, 22.803], [1.616, 4.4, 23.094], [5.178, 6.106, 20.39], [3.764, 6.064, 18.802], [0.217, 2.59, 20.458], [9.449, 6.146, 24.19], [5.494, 4.403, 24.567], [0.968, 6.908, 18.762], [4.11, 4.015, 16.659], [0.243, 7.902, 24.557], [4.111, 4.206, 20.34], [9.388, 8.035, 20.516], [1.616, 7.9, 23.087], [9.087, 5.676, 19.344], [8.302, 4.4, 24.618], [1.442, 0.933, 20.945], [0.243, 4.395, 24.564], [5.702, 4.6, 14.869], [1.504, 2.462, 18.848], [2.701, 8.001, 19.115], [2.736, 0.782, 19.318], [4.038, 2.181, 18.616], [6.865, 7.895, 23.088], [4.046, 9.696, 18.779], [2.729, 2.652, 22.807], [6.638, 0.929, 20.998], [6.578, 2.599, 18.991], [9.422, 0.941, 20.825], [0.205, 2.642, 22.608], [5.179, 2.494, 20.466], [7.984, 6.146, 22.797], [6.544, 7.79, 20.846], [5.45, 2.658, 22.607], [6.866, 0.9, 23.089], [2.729, 9.65, 22.795], [0.009, 9.69, 20.458], [5.492, 0.901, 24.555], [7.978, 1.0, 19.351], [5.36, 9.529, 20.503], [8.303, 7.893, 24.616], [6.693, 4.461, 20.933], [7.979, 2.651, 22.802], [3.053, 7.903, 24.614], [9.157, 2.877, 19.167], [4.2, 2.651, 24.193], [2.837, 7.667, 17.077], [1.614, 0.899, 23.089], [1.478, 9.694, 19.003], [3.053, 0.898, 24.614], [10.433, 10.204, 14.94], [0.202, 9.651, 22.603], [5.494, 7.9, 24.56], [1.036, 6.74, 16.744], [7.651, 4.34, 19.224], [3.052, 4.403, 24.624], [4.201, 6.15, 24.193], [0.085, 6.37, 20.493], [5.452, 9.645, 22.6], [6.225, 8.408, 16.844], [3.742, 9.932, 14.618], [6.395, 5.839, 18.603], [0.209, 6.145, 22.61], [0.978, 4.454, 20.846], [0.243, 0.895, 24.562], [7.976, 9.647, 22.806], [4.095, 7.849, 20.593], [0.144, 2.888, 15.122], [10.106, 0.997, 16.778], [10.262, 4.312, 14.2], [9.735, 7.741, 16.722], [4.092, 0.795, 20.807], [8.396, 4.27, 14.744], [1.51, 8.123, 15.02], [7.414, 0.024, 13.058], [4.986, 6.642, 16.61], [6.696, 9.894, 19.039], [7.246, 6.686, 14.734], [1.449, 7.935, 20.973], [1.889, 9.851, 14.832], [7.865, 1.004, 17.211], [1.97, 0.305, 16.363], [8.112, 7.944, 18.474], [5.659, 0.155, 16.989], [0.054, 7.524, 12.675], [9.269, 8.133, 14.441], [5.092, 0.664, 13.09], [1.618, 4.884, 17.221], [9.406, 10.081, 18.728]]}, "structure_after_r2SCAN": {"cell_angstrom": [10.5, 10.5, 30.0], "elements": "Si O Si O O Si Si O Si O O O O Si O Si O O O O Si O Si O O Si Si Si O O O O Si O O Si O O O Si O O O Si O Si O O O O O O O Si Si O O O O O O O Si Si Si O Si O O Si O O Hf Hf Hf Hf Hf O O O Hf Hf O Hf Hf O O O O O O Hf O O O O O O Hf Hf O Hf O O O O O O Hf O O O Hf O Hf O Hf Hf O O O O O Hf O Hf O O O O O Hf Hf O Hf Hf O O O O O O O O O O Pm W O O O O O Pm O O O W O O Pm Pm O Pm Pm O O", "tags": "11110010100100000000010111100001010100101010001010110011000111111111001122212222211122112112121211111212111212122212112122121212122112212111212211111111111111111111111", "positions_angstrom": [[7.006, 4.778, 9.158], [3.736, 4.147, 11.65], [0.986, 1.062, 11.851], [1.756, 10.466, 12.787], [0.617, 8.298, 5.868], [5.634, 7.336, 8.548], [7.318, 5.23, 14.092], [6.863, 6.361, 8.998], [1.065, 7.568, 11.381], [8.092, 10.269, 7.944], [0.619, 5.64, 6.004], [4.872, 7.824, 9.883], [3.835, 1.949, 5.378], [0.667, 4.243, 6.834], [4.625, 6.351, 7.722], [8.202, 0.136, 6.35], [4.425, 3.103, 7.619], [7.179, 9.641, 5.538], [0.771, 4.534, 8.432], [8.822, 2.155, 8.578], [4.677, 1.736, 8.458], [5.617, 4.272, 9.819], [8.435, 2.931, 7.212], [2.839, 9.412, 9.459], [7.393, 5.187, 12.474], [2.744, 3.59, 12.781], [4.046, 3.959, 10.064], [1.352, 7.004, 6.464], [7.817, 1.752, 6.227], [5.42, 7.312, 5.376], [9.778, 3.491, 6.512], [0.468, 8.715, 10.374], [3.579, 0.453, 6.021], [7.732, 2.604, 11.996], [2.006, 3.444, 6.401], [3.764, 8.763, 10.639], [9.753, 10.49, 5.869], [1.272, 7.04, 8.097], [2.691, 7.896, 11.554], [5.799, 8.831, 5.942], [4.54, 9.898, 11.447], [2.869, 7.014, 5.915], [1.822, 2.413, 12.173], [7.788, 0.97, 8.993], [6.238, 1.427, 8.782], [0.658, 9.84, 6.366], [8.244, 4.452, 10.153], [2.009, 0.063, 5.811], [1.022, 6.148, 10.564], [0.725, 9.852, 7.975], [8.061, 0.493, 10.498], [10.622, 5.89, 15.056], [3.978, 0.544, 7.599], [3.627, 3.347, 6.223], [4.916, 3.39, 15.12], [1.091, 0.719, 10.277], [5.976, 8.555, 7.536], [4.214, 4.76, 5.624], [7.401, 4.099, 7.734], [3.762, 3.043, 13.949], [9.832, 4.185, 12.334], [3.95, 2.302, 9.835], [8.319, 4.1, 11.711], [1.58, 5.737, 9.128], [8.324, 1.062, 12.004], [3.048, 5.011, 9.326], [1.27, 9.794, 9.484], [5.58, 1.932, 15.22], [4.566, 9.791, 5.46], [4.319, 6.324, 6.12], [9.925, 1.153, 12.284], [1.722, 4.663, 13.415], [7.389, 4.689, 22.812], [9.976, 2.936, 23.911], [4.726, 9.938, 23.904], [3.432, 4.322, 18.202], [9.978, 9.936, 23.908], [8.829, 1.189, 24.336], [5.98, 6.437, 22.328], [3.258, 6.438, 22.523], [2.142, 4.689, 22.815], [5.677, 6.375, 20.123], [4.285, 6.31, 18.528], [0.721, 2.866, 20.177], [9.975, 6.435, 23.91], [6.02, 4.692, 24.287], [1.506, 7.17, 18.523], [4.433, 4.191, 16.436], [0.769, 8.191, 24.277], [4.628, 4.506, 20.147], [9.909, 8.323, 20.27], [2.142, 8.189, 22.807], [9.559, 5.98, 19.146], [8.828, 4.689, 24.339], [1.96, 1.206, 20.682], [0.769, 4.684, 24.285], [5.901, 4.58, 14.545], [2.001, 2.701, 18.603], [3.226, 8.272, 18.77], [3.255, 1.058, 19.076], [4.527, 2.499, 18.434], [7.391, 8.184, 22.809], [4.578, 10.007, 18.455], [3.255, 2.941, 22.527], [7.16, 1.228, 20.722], [7.081, 2.888, 18.725], [9.946, 1.209, 20.538], [0.731, 2.931, 22.329], [5.695, 2.783, 20.201], [8.51, 6.435, 22.517], [7.068, 8.063, 20.564], [5.976, 2.947, 22.328], [7.392, 1.189, 22.809], [3.255, 9.939, 22.516], [0.535, 9.96, 20.172], [6.018, 1.19, 24.276], [8.483, 1.288, 19.088], [5.856, 9.808, 20.235], [8.829, 8.182, 24.336], [7.23, 4.755, 20.646], [8.504, 2.94, 22.522], [3.579, 8.192, 24.334], [9.647, 3.171, 18.93], [4.726, 2.94, 23.913], [3.335, 7.83, 16.764], [2.14, 1.188, 22.809], [2.008, 9.966, 18.725], [3.579, 1.187, 24.335], [10.569, 10.11, 14.759], [0.728, 9.94, 22.323], [6.02, 8.189, 24.28], [1.448, 6.877, 16.541], [8.15, 4.63, 18.919], [3.578, 4.692, 24.344], [4.727, 6.439, 23.913], [0.602, 6.654, 20.235], [5.978, 9.934, 22.32], [6.76, 8.616, 16.6], [3.907, 9.908, 14.29], [6.895, 6.144, 18.304], [0.734, 6.434, 22.33], [1.519, 4.733, 20.545], [0.769, 1.184, 24.283], [8.502, 9.936, 22.527], [4.613, 8.138, 20.267], [0.322, 2.936, 15.043], [10.44, 1.011, 16.459], [10.462, 4.373, 14.121], [10.094, 7.815, 16.658], [4.615, 1.053, 20.556], [8.585, 4.324, 14.596], [1.738, 8.107, 14.793], [7.418, 0.25, 13.049], [5.512, 6.822, 16.423], [7.223, 10.141, 18.813], [7.403, 6.698, 14.713], [1.971, 8.223, 20.699], [2.088, 9.848, 14.552], [8.27, 1.234, 16.962], [2.189, 0.391, 16.0], [8.543, 8.178, 18.372], [6.229, 0.283, 16.788], [0.123, 7.489, 12.656], [9.489, 8.055, 14.483], [5.193, 0.751, 12.992], [2.015, 5.066, 17.039], [9.894, 10.329, 18.448]]}, "notes_on_the_results": {"known_limit": "Where our DFT code holds a lanthanide's 4f shell in the core, it uses pslibrary's PAW files with an added f projector. That projector was set by agreement with VASP, so a repeat in VASP isn't wholly independent. "}, "run_times": ["melt and quench of 2 cells with the learned potential PET-MAD, 64 runs (167 atoms): 3,200 to 5,192 s each on 4 vCPUs (AMD EPYC, Intel Xeon).", "r²SCAN relaxation in our DFT code, 128 runs (167 atoms): 168 to 844 s each on 16 vCPUs (AMD EPYC, Intel Xeon).", "HSE06 single point in our DFT code, 4 runs (167 atoms): 476 to 1,114 s each on 16 vCPUs (AMD EPYC, Intel Xeon)."]}